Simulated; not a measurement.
{"formula": "RbNaLiBr3", "space_group": "C2/m", "property": "spin–orbit splittings at the band edges", "method": {"name": "r²SCAN with spin–orbit coupling", "program": "dft", "known_error": "In our tests on 11 semiconductors with no atom heavier than tellurium, r²SCAN's split-off energies were typically 5% under the measured ones (in Carrier and Wei, arXiv:cond-mat/0403409), while its gaps are usually too narrow, and its spin splittings have had only one test against measurement (Sakano et al., arXiv:1205.3005)."}, "notes": ["The bands, and so the gap, were made self-consistent with spin–orbit coupling, with no atom moved.", "The crystal has an inversion, which with time reversal keeps every level twofold, so no band's spins are split.", "The remaining notes are on the crystal's structure and ground state.", "The gap of a halide in r²SCAN+rVV10 is typically 25 to 35% too narrow, by our tests."], "values": {"r²SCAN_gap_without_the_coupling_eV": 4.84, "r²SCAN_gap_with_the_coupling_eV": 4.71, "valence_top_at": "Γ", "conduction_bottom_at": "Γ", "valence_spin_splitting_meV": 0, "valence_spin_splitting_coefficient_α_eV_Å": 0, "conduction_spin_splitting_meV": 0, "conduction_spin_splitting_coefficient_α_eV_Å": 0}, "structure": {"cell": {"a": 19.929, "b": 4.395, "c": 8.294, "beta": 101.35}, "sites": [["Rb", "4i", 0.1409, 0, 0.4434], ["Na", "4i", 0.1687, 0, 0.9537], ["Li", "4i", 0.4785, 0, 0.1595], ["Br", "4i", 0.0389, 0, 0.7204], ["Br", "4i", 0.2814, 0, 0.2425], ["Br", "4i", 0.398, 0, 0.8806]], "relaxed_in": "r²SCAN+rVV10", "starting_structure": "a calculated one from the Alexandria database"}, "ground_state": {"method": "r²SCAN+rVV10", "program": "dft", "energy_above_hull_meV_per_atom": 36, "magnetic_order": "none"}, "notes_on_the_results": {"notes": ["Without the coupling, neither edge is a threefold level that lies clear of the other bands, so no split-off energy is given."]}, "run_times": {"this_property": ["r²SCAN single point, 2 runs (12 atoms): 7 s (36 k-points) and 20 s (120 k-points) on 4 vCPUs (Intel Xeon).", "r²SCAN single point with band energies (12 atoms, 36 k-points, bands at 77 k-points): 13 s on 16 vCPUs (Intel Xeon).", "r²SCAN single point with band energies (12 atoms, 36 k-points, bands at 14 k-points): 10 s on 4 vCPUs (Intel Xeon).", "r²SCAN+SOC single point with band energies (12 atoms, 36 k-points, with a search for the band edges over many further k-points): 5 s on 16 vCPUs (AMD EPYC).", "Together these used 7.3 vCPU-minutes."]}}